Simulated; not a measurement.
{"material": "amorphous Y₀.₇Pr₀.₃O₁.₅ on monolayer MoS₂", "family": "amorphous insulators on monolayer channels", "design": {"channel": "MoS2", "host": "Y", "guest": "Pr", "share": 0.3, "nitrogen": 0}, "what": "one periodic stack of partly crystallised Y₀.₇Pr₀.₃O₁.₅ and monolayer MoS₂, with two interfaces", "formula": "Mo12Pr12Y28H8O64S24", "method": "A stack is periodic, with one perfect trigonal prismatic sheet of 12 formula units between the two faces of a film of the insulator. The film was melted and quenched alone by the learned potential PET-MAD, with every mass set to 25 u, and four hydrogens on each face, which extra anions balance (two H₂O in an oxide). Restraints kept it within 21 Å, the anions apart, and each hydrogen on an anion near its face. That potential, with D3's dispersion, laid the sheet on the film and set the stack's height. Then r²SCAN+rVV10 relaxed its atoms for up to about eight steps at Γ, and r²SCAN at one other k-point lined up the sheet and the film's middle by the potentials at their atoms. The insulator's edges are medians over 6 cells of the glass alone, which PET-MAD quenched and r²SCAN relaxed. They are from PBE0 with 1/ε∞ of exact exchange, in one snapshot of PET-MAD's zero-point and 300 K vibrations. The sheet is cut from the 2H crystal, as r²SCAN+rVV10 relaxes that. Its edges are the free sheet's in HSE06, each moved as spin–orbit coupling moves r²SCAN's. The code is our DFT code, but for the crystal, the spin–orbit shifts and the glass's ε∞, which are VASP's.", "check_against_measurements": {"summary": "This method failed its check, against 20 barriers for holes by photoemission on MoS₂ and WS₂ of one or more layers. A change of insulator was 1.31 eV off (root mean square), where 0.5 was allowed and predicting no change gives 1.28. The values were 1.0 eV off, and the worst, one each of TiO₂ and ZnO, 2.5 eV. Three changes of channel on silica were 0.95 eV off, against 0.57. Six conduction edges by internal photoemission were from 0.4 eV too low to 1.4 eV too high. These figures are from before hydrogen was tethered to the anions in the melt. The channel's gap, which the barrier for electrons subtracts, is unchecked, as are the density, the permittivity and the bonds.", "properties": {}}, "known_limit": "Where our DFT code holds a lanthanide's 4f shell in the core, it uses pslibrary's PAW files with an added f projector. That projector was set by agreement with VASP, so a repeat in VASP isn't wholly independent.", "caveats": ["The barriers rest on the dipoles of the film's faces, which the potential and the assumed amount of hydrogen set, and the standard errors leave that out. The potential feels no long-range field, and nothing keeps a film unpolarised. So a stack's barriers are for the film's middle, between faces whose own can differ by 2 eV. An insulator that is grown on a sheet may meet it quite differently, and its screening of the sheet's gap isn't included.", "A stack has a gap if r²SCAN gives it over 0.3 eV at its one k-point. The others are averaged in, and the mean is unsound if they are the majority.", "The learned potential treated Pr as La. DFT has Pr with its 4f shell in the core, so the edges leave out any 4f levels.", "By our own rule, a cell is partly crystallised if its cations' strongest Bragg peak is over half a perfect crystal's. Glassy ones have 0.15 to 0.4 of it, and some lie between.", "The hybrid's gaps of these glasses can miss those of real films by about 2 eV either way. Silica's is 9.9 eV against a measured 8.9 (Afanas'ev and Stesmans, 2000).", "The quick quench leaves defects in some films, such as molecules of water, or silicon with under four anions."], "caution": "Some of these results are doubtful; see the notes after them.", "this_stack": {"electron_barrier_ev": 3.897, "hole_barrier_ev": -0.539, "r2scan_gap_at_one_k_point_ev": 0.621}, "mean_of_all_stacks": {"electron_barrier_ev": 3.419, "hole_barrier_ev": -0.062, "percent_with_a_gap": 100.0}, "partly_crystallised": true, "strongest_bragg_peak_of_the_cations": 0.569, "closest_pair_across_without_hydrogen": {"atoms": "S–O", "angstrom": 2.89}, "hydrogens_on_no_anion": 0, "oxygens_with_two_or_more_hydrogens": 0, "quench_ps": 15.3, "structure_from_learned_potential": {"lattice_angstrom": [[11.0, 0.0, 0.0], [-5.5, 9.526, 0.0], [0.0, 0.0, 24.082]], "sites_fractional": [["Mo", 0.1754, 0.6646, 0.0723], ["S", 0.8443, 0.332, 0.0062], ["S", 0.8421, 0.331, 0.1359], ["Mo", 0.3422, 0.998, 0.0721], ["S", 0.0105, 0.6665, 0.0074], ["S", 0.0084, 0.6637, 0.1366], ["Mo", 0.1762, 0.1656, 0.0723], ["S", 0.8463, 0.8334, 0.008], ["S", 0.8422, 0.8317, 0.1366], ["Mo", 0.3416, 0.4972, 0.0708], ["S", 0.0104, 0.1647, 0.0077], ["S", 0.0088, 0.1652, 0.1369], ["Mo", 0.5092, 0.8335, 0.0704], ["S", 0.1735, 0.4978, 0.0074], ["S", 0.176, 0.4978, 0.1361], ["Mo", 0.5086, 0.3321, 0.0711], ["S", 0.1762, 0.999, 0.0077], ["S", 0.1771, 0.9999, 0.1371], ["Mo", 0.6782, 0.6659, 0.0712], ["S", 0.3411, 0.3301, 0.0066], ["S", 0.3434, 0.333, 0.136], ["Mo", 0.8442, 0.9991, 0.0718], ["S", 0.5124, 0.6675, 0.0068], ["S", 0.5095, 0.6667, 0.1337], ["Mo", 0.6776, 0.1655, 0.0705], ["S", 0.3396, 0.8305, 0.0075], ["S", 0.3436, 0.8316, 0.1365], ["Mo", 0.8432, 0.4978, 0.0712], ["S", 0.508, 0.1643, 0.0073], ["S", 0.5126, 0.1673, 0.1349], ["Mo", 0.0107, 0.8323, 0.0726], ["S", 0.6768, 0.4985, 0.0066], ["S", 0.6763, 0.4983, 0.1354], ["Mo", 0.009, 0.3306, 0.0719], ["S", 0.6788, 0.9988, 0.0063], ["S", 0.6761, 0.9985, 0.135], ["O", 0.542, 0.6808, 0.7942], ["O", 0.128, 0.6058, 0.3785], ["O", 0.7497, 0.8176, 0.2935], ["O", 0.9968, 0.4137, 0.8123], ["Y", 0.1207, 0.1773, 0.4241], ["Y", 0.747, 0.7814, 0.3877], ["Pr", 0.6591, 0.2383, 0.2917], ["O", 0.0004, 0.1876, 0.8679], ["O", 0.5553, 0.3508, 0.4838], ["Y", 0.7036, 0.327, 0.6984], ["Pr", 0.7217, 0.6407, 0.7645], ["Y", 0.2113, 0.0299, 0.3138], ["O", 0.282, 0.7805, 0.6016], ["Y", 0.3703, 0.6606, 0.7427], ["Y", 0.1662, 0.4001, 0.8518], ["O", 0.6972, 0.63, 0.5399], ["O", 0.6832, 0.1752, 0.7693], ["Y", 0.9292, 0.9873, 0.8255], ["O", 0.2407, 0.3911, 0.7728], ["O", 0.8424, 0.2257, 0.6739], ["O", 0.4185, 0.0322, 0.5377], ["O", 0.7584, 0.7622, 0.6833], ["Pr", 0.5461, 0.7942, 0.2584], ["Pr", 0.1193, 0.4928, 0.4716], ["O", 0.9693, 0.037, 0.5917], ["Y", 0.1868, 0.892, 0.5467], ["O", 0.8787, 0.5397, 0.726], ["O", 0.9126, 0.8414, 0.4543], ["O", 0.7598, 0.9804, 0.3866], ["Y", 0.5478, 0.2432, 0.5708], ["O", 0.245, 0.4044, 0.4133], ["Y", 0.8618, 0.0595, 0.3094], ["O", 0.4033, 0.1047, 0.2606], ["O", 0.513, 0.5578, 0.2513], ["Pr", 0.3475, 0.3018, 0.7045], ["O", 0.3715, 0.6709, 0.4714], ["O", 0.4309, 0.3533, 0.6008], ["O", 0.0217, 0.489, 0.5733], ["Y", 0.6005, 0.5789, 0.6266], ["O", 0.6241, 0.206, 0.8795], ["Pr", 0.4075, 0.1126, 0.4398], ["O", 0.8459, 0.6596, 0.3596], ["O", 0.4776, 0.9139, 0.8932], ["Y", 0.836, 0.8603, 0.5343], ["Y", 0.3525, 0.7755, 0.3975], ["O", 0.9729, 0.7519, 0.5839], ["O", 0.7285, 0.9825, 0.82], ["Y", 0.7169, 0.0228, 0.7241], ["O", 0.1199, 0.8045, 0.6967], ["O", 0.6241, 0.2268, 0.3869], ["O", 0.2291, 0.4086, 0.5396], ["O", 0.9613, 0.8127, 0.7904], ["Pr", 0.7926, 0.6226, 0.2684], ["O", 0.2263, 0.0485, 0.6252], ["O", 0.7119, 0.9703, 0.5274], ["Y", 0.269, 0.5504, 0.6118], ["O", 0.5718, 0.5708, 0.4082], ["Y", 0.4034, 0.4529, 0.3426], ["O", 0.6688, 0.0322, 0.2675], ["Pr", 0.0037, 0.9328, 0.6752], ["O", 0.2045, 0.0999, 0.495], ["O", 0.0393, 0.0521, 0.347], ["O", 0.9808, 0.2333, 0.477], ["Y", 0.2, 0.2073, 0.5741], ["O", 0.2022, 0.399, 0.2827], ["Y", 0.0348, 0.7399, 0.4122], ["Y", 0.0396, 0.4542, 0.3132], ["O", 0.746, 0.2739, 0.5314], ["Y", 0.0656, 0.6836, 0.7735], ["O", 0.0509, 0.8333, 0.2646], ["O", 0.4179, 0.5542, 0.6777], ["Pr", 0.7474, 0.1391, 0.44], ["O", 0.5494, 0.1481, 0.6498], ["O", 0.2488, 0.9153, 0.3766], ["O", 0.1766, 0.7624, 0.4796], ["O", 0.7703, 0.7881, 0.879], ["Y", 0.6874, 0.4488, 0.404], ["O", 0.948, 0.077, 0.7414], ["O", 0.1554, 0.3053, 0.6508], ["Y", 0.0076, 0.6134, 0.6444], ["Y", 0.8109, 0.2168, 0.8438], ["O", 0.5803, 0.433, 0.719], ["Pr", 0.4562, 0.5126, 0.4959], ["O", 0.3238, 0.219, 0.3721], ["O", 0.2785, 0.7577, 0.8015], ["O", 0.8713, 0.4576, 0.2681], ["O", 0.892, 0.5219, 0.4503], ["O", 0.6108, 0.424, 0.3159], ["O", 0.4855, 0.8933, 0.7211], ["O", 0.3411, 0.0881, 0.7446], ["O", 0.3604, 0.5734, 0.8935], ["Pr", 0.4387, 0.0071, 0.805], ["O", 0.7405, 0.4531, 0.6192], ["Y", 0.5641, 0.7789, 0.8712], ["O", 0.4829, 0.6686, 0.5745], ["Y", 0.0451, 0.3308, 0.7198], ["O", 0.8876, 0.2571, 0.344], ["Y", 0.8303, 0.5227, 0.5354], ["Pr", 0.8907, 0.2165, 0.5749], ["O", 0.1513, 0.5575, 0.6958], ["O", 0.5039, 0.9599, 0.4436], ["O", 0.4424, 0.6961, 0.3366], ["Y", 0.3496, 0.9582, 0.6673], ["Y", 0.4753, 0.8542, 0.5295], ["H", 0.4856, 0.4819, 0.2255], ["H", 0.2328, 0.4135, 0.2447], ["H", 0.0931, 0.8158, 0.2329], ["H", 0.3926, 0.084, 0.2216], ["H", 0.8047, 0.7584, 0.9099], ["H", 0.3392, 0.5802, 0.9318], ["H", 0.5359, 0.0031, 0.9112], ["H", 0.6029, 0.2377, 0.9133]]}, "structure_after_r2scan": {"lattice_angstrom": [[11.0, 0.0, 0.0], [-5.5, 9.526, 0.0], [0.0, 0.0, 24.082]], "sites_fractional": [["Mo", 0.2029, 0.6242, 0.0761], ["S", 0.8711, 0.2923, 0.0109], ["S", 0.8694, 0.2909, 0.1416], ["Mo", 0.3706, 0.9595, 0.0759], ["S", 0.0367, 0.6243, 0.0112], ["S", 0.037, 0.6247, 0.1415], ["Mo", 0.204, 0.1254, 0.0761], ["S", 0.8727, 0.792, 0.0107], ["S", 0.8703, 0.7915, 0.1404], ["Mo", 0.3707, 0.4589, 0.075], ["S", 0.0376, 0.1255, 0.011], ["S", 0.0358, 0.1237, 0.1411], ["Mo", 0.5381, 0.7929, 0.0736], ["S", 0.2013, 0.4565, 0.0111], ["S", 0.2047, 0.4583, 0.1406], ["Mo", 0.5364, 0.2917, 0.0763], ["S", 0.204, 0.9591, 0.011], ["S", 0.2043, 0.959, 0.1411], ["Mo", 0.7045, 0.6259, 0.0748], ["S", 0.3702, 0.2912, 0.0108], ["S", 0.3701, 0.2934, 0.141], ["Mo", 0.8704, 0.9581, 0.0751], ["S", 0.538, 0.6251, 0.0092], ["S", 0.5386, 0.6278, 0.1384], ["Mo", 0.7039, 0.1254, 0.0756], ["S", 0.3681, 0.7919, 0.0109], ["S", 0.3716, 0.792, 0.1403], ["Mo", 0.8708, 0.458, 0.0764], ["S", 0.5362, 0.1253, 0.0114], ["S", 0.5383, 0.1256, 0.141], ["Mo", 0.0381, 0.7917, 0.0761], ["S", 0.704, 0.4573, 0.0112], ["S", 0.7039, 0.4596, 0.141], ["Mo", 0.036, 0.2908, 0.0764], ["S", 0.7054, 0.9607, 0.0094], ["S", 0.7041, 0.9581, 0.1396], ["O", 0.5336, 0.6908, 0.7947], ["O", 0.1192, 0.627, 0.382], ["O", 0.7377, 0.8128, 0.2879], ["O", 0.003, 0.4318, 0.8083], ["Y", 0.0946, 0.1799, 0.422], ["Y", 0.7345, 0.7881, 0.3854], ["Pr", 0.6603, 0.2473, 0.2933], ["O", 0.0042, 0.2088, 0.8652], ["O", 0.5218, 0.3574, 0.4789], ["Y", 0.7036, 0.3475, 0.6942], ["Pr", 0.7151, 0.6592, 0.7592], ["Y", 0.1987, 0.0424, 0.3163], ["O", 0.2707, 0.7972, 0.6009], ["Y", 0.3701, 0.6807, 0.7385], ["Y", 0.173, 0.4192, 0.8463], ["O", 0.6948, 0.646, 0.5373], ["O", 0.6831, 0.1939, 0.7663], ["Y", 0.9273, 0.0039, 0.8238], ["O", 0.2388, 0.3984, 0.7676], ["O", 0.8378, 0.2394, 0.6712], ["O", 0.403, 0.0488, 0.5375], ["O", 0.747, 0.7901, 0.6824], ["Pr", 0.5339, 0.7792, 0.254], ["Pr", 0.1054, 0.505, 0.4711], ["O", 0.9608, 0.0568, 0.5892], ["Y", 0.1713, 0.9115, 0.5472], ["O", 0.8793, 0.5615, 0.7238], ["O", 0.8912, 0.8552, 0.453], ["O", 0.7096, 0.967, 0.3788], ["Y", 0.5474, 0.2698, 0.5659], ["O", 0.1775, 0.4023, 0.3945], ["Y", 0.8355, 0.0555, 0.3068], ["O", 0.3991, 0.114, 0.2655], ["O", 0.4579, 0.526, 0.2507], ["Pr", 0.3454, 0.313, 0.6975], ["O", 0.3499, 0.6845, 0.468], ["O", 0.4268, 0.3783, 0.5956], ["O", 0.018, 0.4995, 0.5731], ["Y", 0.5995, 0.5962, 0.6249], ["O", 0.6552, 0.2439, 0.8864], ["Pr", 0.391, 0.1252, 0.4407], ["O", 0.8322, 0.6656, 0.3601], ["O", 0.4872, 0.9508, 0.8931], ["Y", 0.8213, 0.8806, 0.5337], ["Y", 0.3464, 0.7907, 0.392], ["O", 0.9654, 0.7809, 0.5917], ["O", 0.7257, 0.9992, 0.8159], ["Y", 0.7198, 0.0385, 0.7197], ["O", 0.1201, 0.8279, 0.6978], ["O", 0.6053, 0.2344, 0.3862], ["O", 0.2275, 0.4253, 0.5325], ["O", 0.9471, 0.8192, 0.7949], ["Pr", 0.8084, 0.6288, 0.2697], ["O", 0.2224, 0.0769, 0.6259], ["O", 0.6981, 0.9892, 0.5257], ["Y", 0.2644, 0.5631, 0.6086], ["O", 0.5474, 0.5804, 0.4025], ["Y", 0.3659, 0.4561, 0.341], ["O", 0.6496, 0.0264, 0.2577], ["Pr", 0.9971, 0.9499, 0.6712], ["O", 0.1817, 0.1021, 0.4928], ["O", 0.0094, 0.0425, 0.3472], ["O", 0.9645, 0.2371, 0.4769], ["Y", 0.1911, 0.2253, 0.5695], ["O", 0.1679, 0.373, 0.2788], ["Y", 0.0175, 0.7475, 0.4129], ["Y", 0.0413, 0.4486, 0.3249], ["O", 0.734, 0.2885, 0.5246], ["Y", 0.0633, 0.7043, 0.7734], ["O", 0.058, 0.838, 0.2658], ["O", 0.4153, 0.5729, 0.6742], ["Pr", 0.7296, 0.1452, 0.4382], ["O", 0.5381, 0.1766, 0.6471], ["O", 0.2304, 0.9259, 0.3806], ["O", 0.1004, 0.736, 0.4929], ["O", 0.7698, 0.8322, 0.8879], ["Y", 0.6639, 0.4536, 0.4019], ["O", 0.9473, 0.0934, 0.7392], ["O", 0.1531, 0.3259, 0.6453], ["Y", 0.013, 0.6366, 0.6441], ["Y", 0.8172, 0.2377, 0.8387], ["O", 0.5806, 0.4554, 0.7115], ["Pr", 0.4589, 0.537, 0.4966], ["O", 0.2993, 0.2311, 0.3723], ["O", 0.2808, 0.7755, 0.7997], ["O", 0.8831, 0.4624, 0.2702], ["O", 0.8631, 0.5188, 0.4456], ["O", 0.6142, 0.4334, 0.3075], ["O", 0.4855, 0.9154, 0.7183], ["O", 0.3418, 0.1099, 0.744], ["O", 0.3505, 0.6042, 0.8959], ["Pr", 0.4446, 0.0235, 0.7988], ["O", 0.7428, 0.4719, 0.6143], ["Y", 0.5609, 0.8047, 0.8675], ["O", 0.481, 0.6913, 0.5713], ["Y", 0.0452, 0.3469, 0.7158], ["O", 0.8608, 0.248, 0.3449], ["Y", 0.8498, 0.5595, 0.5325], ["Pr", 0.8794, 0.2339, 0.5718], ["O", 0.1522, 0.5754, 0.6937], ["O", 0.4832, 0.9704, 0.4445], ["O", 0.3956, 0.6861, 0.3262], ["Y", 0.3455, 0.9809, 0.6644], ["Y", 0.4623, 0.8712, 0.5282], ["H", 0.497, 0.4642, 0.2519], ["H", 0.2171, 0.4031, 0.244], ["H", 0.1149, 0.8012, 0.2512], ["H", 0.3951, 0.0487, 0.2378], ["H", 0.8019, 0.7767, 0.9069], ["H", 0.3121, 0.6379, 0.9242], ["H", 0.5485, 0.0463, 0.9063], ["H", 0.6331, 0.2902, 0.915]]}, "definitions": "The barrier for holes is the channel's valence edge less the insulator's, and that for electrons is the insulator's conduction edge less the channel's. By our own rule, the glass's valence edge passes over one filled level for every 20 anions, which in oxides usually puts it 0.2 to 0.7 eV under the highest, and with nitrogen can put it further. Its conduction edge passes over up to as many empty levels that are spread over fewer than ten atoms.", "notes_on_the_results": {"caveats": ["Half or more of this design's stacks partly crystallised, so its mean barriers aren't those of a wholly amorphous insulator."]}, "run_times": ["r²SCAN and HSE06 on the channel in our DFT code, 2 runs (3 to 12 atoms): 8 to 30 s each on 16 vCPUs (AMD EPYC, Intel Xeon).", "melt, quench and vibrations of the glass with PET-MAD, 6 runs (100 atoms): 1,886 to 2,289 s each on 4 vCPUs (AMD EPYC).", "r²SCAN relaxation of the glass in our DFT code, 6 runs (100 atoms): 121 to 597 s each on 16 vCPUs (AMD EPYC, Intel Xeon).", "levels of the glass in our DFT code, once with HSE06 and twice with dielectric-dependent PBE0, 6 runs (100 atoms): 239 to 420 s each on 16 vCPUs (AMD EPYC, Intel Xeon).", "melt and quench of the film with PET-MAD, 16 runs (112 atoms): 1,310 to 2,266 s each on 4 vCPUs (AMD EPYC).", "relaxation of the sheet on the film with PET-MAD and D3, 16 runs (148 atoms): 244 to 1,147 s each on 4 vCPUs (AMD EPYC, Intel Xeon).", "r²SCAN+rVV10 relaxation of the stack in our DFT code, 16 runs (148 atoms): 97 to 391 s each on 16 vCPUs (AMD EPYC, Intel Xeon)."]}